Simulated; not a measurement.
{"series": "dissociative adsorption, as the crystal changes (reaction: Zn(C₂H₅)₂(g) → ZnC₂H₅* + C₂H₅*; face: (10-10); cover of the other sites: none; site: two bonded surface atoms)", "what_changes": "the crystal", "about": "These values are gathered from the members' own records, and the series may have further members that aren't given here. A pair of members is compared in the methods that have both. The methods disagree on it if two put it in opposite orders, each by more than any stated margin, and it's otherwise too close to tell if one is within that margin. Signs are counted likewise. A percentage is null where the mean size is within the margin. Agreement between methods doesn't show that they're right.", "quantities": [{"quantity": "the largest rise on the whole way from the reactants to the products, any desorption included, in eV", "methods_and_checks": ["Plane-wave PAW DFT on slabs in the DFT code, with no zero-point terms. A learned potential proposed the structures, r²SCAN+rVV10 converged them, and any other method is a single point on those. This sort of step missed our check against measurements. Against 3 measured activation energies of hydrides' and HCl's sticking on Si(001) and Ge(001), with zero-point terms added and the lowest of our mechanisms for each, r²SCAN+rVV10 was off by 0.33 eV on average (98% of their mean size), and too low in each. On the same structures the error was 0.26 eV (77%) in HSE06-D3(BJ), 0.21 eV (62%) in rev-vdW-DF2, 0.19 eV (57%) in RPBE. An apparent activation energy of sticking is only a rough measure of the saddle's energy from the gas. RPBE has no dispersion term, so can put a state that dispersion binds, as it does a large adsorbed molecule, far too high. The methods' agreement is therefore also counted without it."], "members": [{"member": "GaN, at two bonded surface atoms (bare Ga and bare N)", "note": "No saddle was found.", "r²SCAN+rVV10": 0.0}, {"member": "InN, at two bonded surface atoms (bare In and bare N)", "note": "No saddle was found.", "r²SCAN+rVV10": 0.0}]}, {"quantity": "the reaction energy, in eV", "methods_and_checks": ["Plane-wave PAW DFT on slabs in the DFT code, with no zero-point terms. A learned potential proposed the structures, r²SCAN+rVV10 converged them, and any other method is a single point on those. This sort of step missed our check against measurements. Against 3 measured activation energies of hydrides' and HCl's sticking on Si(001) and Ge(001), with zero-point terms added and the lowest of our mechanisms for each, r²SCAN+rVV10 was off by 0.33 eV on average (98% of their mean size), and too low in each. On the same structures the error was 0.26 eV (77%) in HSE06-D3(BJ), 0.21 eV (62%) in rev-vdW-DF2, 0.19 eV (57%) in RPBE. An apparent activation energy of sticking is only a rough measure of the saddle's energy from the gas. RPBE has no dispersion term, so can put a state that dispersion binds, as it does a large adsorbed molecule, far too high. The methods' agreement is therefore also counted without it."], "members": [{"member": "GaN, at two bonded surface atoms (bare Ga and bare N)", "note": "In RPBE another of its products lies lower.", "r²SCAN+rVV10": -2.86, "HSE06-D3(BJ)": -2.97, "rev-vdW-DF2": -2.49, "RPBE": -1.31, "ωB97M-V": -2.89}, {"member": "InN, at two bonded surface atoms (bare In and bare N)", "note": "In RPBE another of its products lies lower.", "r²SCAN+rVV10": -2.8, "HSE06-D3(BJ)": -2.91, "rev-vdW-DF2": -2.41, "RPBE": -1.37}], "agreement": {"margin": 0.03, "all methods but RPBE": {"on_each_member's_sign": {"agree": 2, "disagree": 0}, "on_each_pair's_order": {"agree": 1, "disagree": 0}}, "all methods": {"on_each_member's_sign": {"agree": 2, "disagree": 0}, "on_each_pair's_order": {"agree": 0, "disagree": 1}}, "HSE06-D3(BJ) against r²SCAN+rVV10": {"on_each_member's_sign": {"agree": 2, "disagree": 0}, "on_each_pair's_order": {"agree": 1, "disagree": 0}, "mean_difference": -0.11, "mean_absolute_difference_as_percent_of_the_mean_size": 3.9, "mean_absolute_difference_in_changes_between_members_as_percent_of_their_mean_size": 0.0}, "rev-vdW-DF2 against r²SCAN+rVV10": {"on_each_member's_sign": {"agree": 2, "disagree": 0}, "on_each_pair's_order": {"agree": 1, "disagree": 0}, "mean_difference": 0.38, "mean_absolute_difference_as_percent_of_the_mean_size": 13.4, "mean_absolute_difference_in_changes_between_members_as_percent_of_their_mean_size": 33.3}, "RPBE against r²SCAN+rVV10": {"on_each_member's_sign": {"agree": 2, "disagree": 0}, "on_each_pair's_order": {"agree": 0, "disagree": 1}, "mean_difference": 1.49, "mean_absolute_difference_as_percent_of_the_mean_size": 52.7, "mean_absolute_difference_in_changes_between_members_as_percent_of_their_mean_size": 200.0}}}]}